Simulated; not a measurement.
{"formula": "MgNiSb", "space_group": "F-43m", "property": "surface energy and work function", "of": {"face": "(1 1 0)", "termination": "MgNiSb, with MgNiSb at 2.13 Å beneath it as cut"}, "method": {"name": "r²SCAN on a slab", "program": "dft", "known_error": "In our r²SCAN tests, work functions were 0.2 eV too low on average and up to 0.7 (37 faces of 16 crystals), and five elements' mean surface energies within 21% of measurement; compounds' are untested."}, "notes": ["The slab has no spin, so any moment that Ni would take up at the face is left out.", "The surface stress is rough: in our test on one face of a metal, it went from 0.8 to 1.9 N/m with the mesh and the thickness.", "The cut breaks 15.5 Mg–Sb (3.02 Å), 7.8 Mg–Ni (2.61 Å) and 7.8 Ni–Sb (2.61 Å) bonds per nm², for the two new faces together.", "The slab is bare and stoichiometric. A learned potential (PET-OMat) chose its cut and starting positions, from which r²SCAN relaxed it. A reconstruction may have been missed, and no other thickness was tried.", "The values leave out spin–orbit coupling."], "structure": {"cell": {"a": 6.033}, "sites": [["Mg", "4a", 0, 0, 0], ["Ni", "4c", 0.25, 0.25, 0.25], ["Sb", "4b", 0.5, 0.5, 0.5]], "relaxed_in": "r²SCAN", "starting_structure": "a calculated one from the Materials Project", "slab": {"atoms": 21, "thickness_A": 14.9, "surface_cell": {"a": 4.27, "b": 6.03, "gamma": 90.0}}}, "values": {"surface_energy_J_per_m2": 1.1, "work_function_eV": 4.26, "tensile_surface_stress_averaged_over_directions_N_per_m": 0.8, "outer_atoms_move_out_from_slab_middle_A": {"Mg": -0.01, "Ni": -0.16, "Sb": 0.02}}, "ground_state": {"method": "r²SCAN", "program": "dft", "energy_above_hull_meV_per_atom": 0, "magnetic_order": "none"}, "run_times": {"this_property": ["The learned potential PET-OMat, first guess at the structure, which DFT may not use (3 atoms): 7 s on 4 vCPUs (Intel Xeon).", "The learned potential PET-OMat, screening and relaxations of candidate slabs, 3 runs (at most 112 atoms): from 18 s (1 face) to 92 s (7 faces) on 16 vCPUs, summing to 2.1 min.", "r²SCAN relaxation in a fixed cell (21 atoms, 54 k-points, cell with vacuum, 4 steps): 4 s on one H100 GPU.", "r²SCAN relaxation in a fixed cell, 3 runs (cell with vacuum, 4 steps): from 10 s (12 atoms, 81 k-points) to 48 s (30 atoms, 36 k-points) on 16 vCPUs (AMD EPYC), summing to 76 s.", "r²SCAN single point, 6 runs: from 20 s (3 atoms, 3,211 k-points) to 2.1 min (21 atoms, 117 k-points, cell with vacuum) on 4 vCPUs, summing to 5.4 min.", "r²SCAN single point, 2 runs (cell with vacuum): 21 s (15 atoms, 169 k-points) and 45 s (30 atoms, 81 k-points) on 16 vCPUs (AMD EPYC).", "Together these used 94 vCPU-minutes and 4 s of an H100.", "These runs were for 4 cuts of its faces together."]}}